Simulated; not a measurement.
{"formula": "BaPt2Au4", "space_group": "I4/mmm", "property": "Mössbauer parameters", "of": {"nucleus": "197Au"}, "method": {"name": "r²SCAN", "program": "dft", "known_error": "Those of linear gold(I) were 11 to 38% too small, and those of square-planar gold(III) up to 1.9 mm/s off, most of all where the measured one is near zero."}, "notes": ["Spin–orbit coupling is left out, which can move the gradients at and beside Pt and Au. In our tests it moved some heavy elements' by next to nothing, and Bi's in Bi₂Se₃ by over half.", "Where the asymmetry is near 1, the signs and Vzz's axis say little."], "structure": {"cell": {"a": 7.08, "c": 5.536}, "sites": [["Ba", "2a", 0, 0, 0], ["Pt", "4d", 0, 0.5, 0.25], ["Au", "8h", 0.3035, 0.3035, 0]], "relaxed_in": "r²SCAN", "starting_structure": "a calculated one from the Alexandria database"}, "values": {"sites": {"Au": {"isomer_shift_mm_per_s": null, "quadrupole_splitting_mm_per_s": 2.76, "Vzz_1e21_V_per_m2": 22.6, "asymmetry": 0.98}}}, "ground_state": {"method": "r²SCAN", "program": "dft", "energy_above_hull_meV_per_atom": 102, "magnetic_order": "none"}, "notes_on_the_results": {"notes": ["The parameters are for atoms at rest. Velocities are for the γ ray of 77.3 keV. The splitting has the sign of eQVzz, for the ground level's tabulated quadrupole moment Q of +547 mb (Stone, IAEA, INDC(NDS)-0833, 2021).", "At Au the isomer shift comes out as +1.99 mm/s.", "At Au the asymmetry is so near 1 that the quadrupole splitting and Vzz have no sign.", "By Löwdin's projections in the DFT code, Au's d orbitals hold 9.71 electrons, and dxy + dx²−y² − (dxz + dyz)/2 − dz² is −0.01, with z along the axis of Vzz. These counts move charge from anions to cations, so they compare only between sites with like neighbours, and to about 0.03 electron. A positive imbalance makes Vzz more positive, but uneven p orbitals, which aren't counted, often outweigh it.", "The isomer shift is against a source in Pt, from the density at the nucleus by a straight line that is fitted to the measured shifts of 12 sites. It misses those by nearly a fifth of their range, so the shift isn't given as a value."]}, "run_times": {"this_property": ["r²SCAN single point with electric field gradients (7 atoms, 2,916 k-points): 60 s on 4 vCPUs (Intel Xeon).", "r²SCAN single point with electric field gradients on a coarser k-mesh as a check (7 atoms, 1,372 k-points): 25 s on 4 vCPUs (Intel Xeon).", "r²SCAN single point (7 atoms, 9×9×9 k-mesh): 30 s on 4 vCPUs (Intel Xeon).", "Together these used 7.7 vCPU-minutes."]}}